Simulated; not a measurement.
{"formula": "AgNiFeF6", "space_group": "P-31c", "property": "orbital make-up of the electronic states", "method": {"name": "r²SCAN+U (U = 2.4 eV on Ni and 2.5 eV on Fe), with Löwdin's projections of the states", "program": "our DFT code", "known_error": "In our tests on eleven compounds of Cr to Ni, VASP's U, which acts on other orbitals than our DFT code's, gave the d states 1 to 9 points more of the valence edge, in one made the lowest empty state another band's, and moved the d states' centre up by up to 0.4 eV and the anion's p down by up to 0.6 in the five where those were compared, while another choice of orbitals often changes a share by 10 to 60% of itself."}, "notes": ["Our DFT code projects the states on free atoms' orbitals, made orthogonal by Löwdin's method, and our own script averages over energy, so counts and shares are approximate.", "A shell's centre is the mean energy of the middle 80% of its filled states, over all its element's atoms, and its marks are the means around their 10% and 90% points. Its count includes its share of the bonds, so a formally empty shell has one too.", "What a shell has below the lowest energy that is counted, as in the 2s bands of N, O and F, is left out, so its count can be short.", "Energies are from the valence-band top, and states are counted down to −12 eV. A shell may have gaps between its marks, so its centre is a mean and needn't be a level. Weight in a distant band can pull a mark far out, and the centre too.", "The U lowers the filled states of the shell that it acts on and raises the empty ones, so these figures depend on its size.", "The shares of the highest filled and the lowest empty state are means over any states that are degenerate with them. Those within 0.3 eV can differ, since a flatter band nearby can outweigh that state.", "The rest of the states lies in shells that aren't named, such as most elements' outer s, or in no orbital, as between the atoms. Most metals' empty p shells aren't projected on, so their neighbours' counts and shares take in part of that weight.", "The remaining notes are on the crystal's structure and ground state.", "In our tests on five chlorides and bromides, the gap in r²SCAN with a U was up to 1.5 eV too narrow. We have tested no fluoride, whose gap may be several eV too narrow.", "r²SCAN+U can choose the wrong magnetic order, or give one to a crystal that really has none."], "caution": "The crystal's structure or ground state is in some doubt; see the notes after the results.", "structure": {"cell": {"a": 5.275, "c": 10.195}, "sites": [["Ag", "2b", 0, 0, 0], ["Ni", "2c", "1/3", "2/3", 0.25], ["Fe", "2d", "2/3", "1/3", 0.25], ["F", "12i", 0.0086, 0.3745, 0.6457]], "relaxed_in": "r²SCAN+U (U = 2.4 eV on Ni and 2.5 eV on Fe)", "starting_structure": "a calculated one from the Alexandria database"}, "values": {"filled_shells": {"Ag 4d": {"electrons_per_atom": 9.9, "centre_eV": -0.61, "lower_mark_eV": -1.8, "upper_mark_eV": -0.1}, "Ni 3d": {"electrons_per_atom": 8.1, "centre_eV": -3.03, "lower_mark_eV": -6.2, "upper_mark_eV": -1.8}, "Fe 3d": {"electrons_per_atom": 5.5, "centre_eV": -7.01, "lower_mark_eV": -8.2, "upper_mark_eV": -3.2}, "F 2p": {"electrons_per_atom": 5.7, "centre_eV": -4.44, "lower_mark_eV": -6.2, "upper_mark_eV": -2.6}}, "shares_within_0.3_eV_of_the_valence_band_top_percent": {"Ag 4d": 84, "F 2p": 13, "Fe 3d": 1, "Ni 3d": 1, "the rest": 1}, "shares_within_0.3_eV_of_the_conduction_band_bottom_percent": {"Fe 3d": 92, "F 2p": 7, "the rest": 1}, "shares_of_the_highest_filled_state_percent": {"Ag 4d": 80, "F 2p": 19, "Ni 3d": 1, "Fe 3d": 1, "the rest": 1}, "shares_of_the_lowest_empty_state_percent": {"Fe 3d": 93, "F 2p": 5, "the rest": 2}}, "ground_state": {"method": "r²SCAN+U", "program": "our DFT code", "energy_above_hull_meV_per_atom": 34, "magnetic_order": "antiferromagnetic", "kind_of_order_is_decided_in_this_method": false}, "notes_on_the_results": {"notes": ["The remaining notes are on the crystal's structure and ground state.", "The magnetic order is undecided, since the lowest states are too close to rank with confidence."]}, "run_times": {"this_property": ["Our DFT code, r²SCAN+U single point with density of states (18 atoms, 108 k-points, 864-point k-mesh for the density of states, spin-polarised): 74 s on 16 vCPUs (AMD EPYC)."]}}